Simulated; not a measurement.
{"formula": "Li4ScUO6", "space_group": "C2", "property": "band gap", "method": {"name": "HSE06, without phonons or spin–orbit coupling", "program": "dft", "known_error": "We have no test on such magnets, and in our tests on four magnetic dioxides of actinides HSE06 missed the measured gap by 0.3 eV on average."}, "notes": ["The least direct gap is taken within one spin.", "Spin–orbit coupling, which is left out, splits a partly filled f shell, and may change this gap markedly.", "Coordinates of k are in the reciprocal axes of the conventional cell.", "The remaining notes are on the crystal's structure and ground state.", "The ground state's moments on uranium are the spins alone, without the orbital moments that spin–orbit coupling brings. The real moments on uranium, and their order, may be quite different, or they may vanish.", "r²SCAN+U can choose the wrong magnetic order, or give one to a crystal that really has none."], "caution": "The crystal's structure or ground state is in some doubt; see the notes after the results.", "structure": {"cell": {"a": 5.436, "b": 9.568, "c": 5.194, "beta": 108.74}, "sites": [["Li", "2a", 0, 0, 0], ["Li", "2a", 0, 0.2987, 0], ["Li", "2a", 0, 0.6887, 0], ["Li", "2b", 0, 0.1589, 0.5], ["Sc", "2b", 0, 0.8272, 0.5], ["U", "2b", 0, 0.4944, 0.5], ["O", "4c", 0.2274, 0.6642, 0.7406], ["O", "4c", 0.2475, 0.8339, 0.2617], ["O", "4c", 0.2408, 0.9856, 0.7281]], "relaxed_in": "r²SCAN+U (U = 1 eV on uranium)", "starting_structure": "a calculated one from the Open Quantum Materials Database"}, "values": {"band_gap_eV": 3.88, "gap_type": "indirect", "valence_top_at": "zone-boundary point k = (0, 1, 0)", "conduction_bottom_at": "Γ", "least_direct_gap_eV": 3.94, "least_direct_gap_at": "Γ", "band_gap_with_spin_orbit_eV": null, "sizes_of_the_largest_moments_within_atomic_spheres_μB": {"U": 0.86}}, "ground_state": {"method": "r²SCAN+U", "program": "dft", "energy_above_hull_meV_per_atom": 48, "band_gap_eV": 2.68, "band_gap_with_spin_orbit_eV": 2.4, "magnetic_order": "ferromagnetic", "kind_of_order_is_decided_in_this_method": false}, "notes_on_the_results": {"notes": ["Both edges belong to the majority spin.", "HSE06 with spin–orbit coupling isn't set up here for magnets. The change that the coupling makes in r²SCAN+U would leave a gap of 3.60 eV, but what it does to this partly filled shell there needn't hold in HSE06.", "The remaining notes are on the crystal's structure and ground state.", "The magnetic order is undecided, since the lowest states are too close to rank with confidence."]}, "run_times": {"this_property": ["HSE06 single point with band energies, 2 runs (12 atoms, 4×4×4 k-mesh, bands at 6 k-points, spin-polarised): 2.0 to 2.8 min each on 16 vCPUs (Intel Xeon).", "PBEsol+U single point, 2 runs (12 atoms, 3×3×3 k-mesh, spin-polarised): 12 to 13 s each on 4 vCPUs (Intel Xeon).", "PBEsol+U search for the lowest filling of the orbitals (12 atoms, 3×3×3 k-mesh, spin-polarised, light settings): 76 s on 4 vCPUs (Intel Xeon).", "Together these used 84 vCPU-minutes."]}}